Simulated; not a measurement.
{"material": "amorphous AlN", "defect": "interstitial Ag", "method": "These results are calculated by density functional theory, in the hybrid HSE06 unless a key names another functional. The film is modelled by 6 periodic cells, with no surface, which were chosen from 12 for a low energy and a wide gap. First the learned potential PET-MAD-S 1.6 quenched them from the melt at about 100 K/ps, with springs to keep hot anions from pairing. r²SCAN then aged each by keeping whichever of over 100 local disturbances lowered it, and r²SCAN+rVV10 relaxed it to zero stress. Plain r²SCAN then relaxed its atoms once more. Each site is a random hollow of a cell. The film only relaxes about the defect, and isn't melted or annealed with it, so an impurity that was there during growth may be bonded otherwise. The search can move the defect by a bond or more, and to another place at each charge. Our plane-wave PAW DFT code relaxed each charge at fixed volume and spin, first in r²SCAN (500 eV) from distorted starts and from the neighbouring charges' structures, and then in HSE06 (450 eV) from the best of those, and at some sites also from the bond that two holes make in the cell with nothing added, at the k-point (¼, ¼, ¼), with Γ too for the band edges. Spin–orbit coupling and zero-point motion are left out. Charged cells have Kumagai and Oba's correction, and vertical levels that of Gake et al., both in our own code, with the film's dielectric constants from perturbation theory in r²SCAN, at Γ in one to three of its cells. A carrier that is trapped away from the defect gets a point charge of its own, even in a neutral cell. Where such a neutral has one pair and no spin, the defect's point charge is shifted by the dipole of the ions' moves. With a distant carrier the correction is rough, and can be off by more than the error stated below.", "known_error": "In our tests, mostly on vacancies, H and main-group guests in oxides and nitrides, a site's thermodynamic level in HSE06 moved by 0.05 eV in VASP at the same structures (root mean square), by 0.2 in a cell four times as large, and by 0.2 with 60% more starts, which moved a mean of six sites by 0.1. Most hardly moved, and a few by 1 eV or more. Those starts moved HSE06's vertical levels by 0.4 eV, and formation energies in both HSE06 and r²SCAN by 0.2, apart from two sites in Si₃N₄. Where we compared them, HSE06's gaps of such cells lay from about 1.5 eV under measured ones (SiO₂ and AlN) to about 1 over (Nb₂O₅), so whether a level near an edge is in a real film's gap isn't settled.", "check_against_measurements": "We found no measured level of an identified defect in an amorphous nitride. In HSE06, eleven vertical levels in amorphous oxides were 0.9 eV from measured absorption, photoemission and detrapping energies (root mean square), which misses our bar of 0.6, though an absorption also has the attraction that these leave out. The error in a change was 1.2 eV, against 2.1 for predicting none. HSE06's thermodynamic levels in two silicate glasses failed against redox potentials in melts: under 80% of pairs were in order, and changes were worse than predicting none. A melt compensates each charge and these cells don't, and the errors follow the defect's charge, by about 1 eV for each unit.", "definitions": "A level is the Fermi level at which two relaxed charges are equal in energy, whatever barrier lies between them. A vertical level keeps the atoms of its first charge, and has no attraction between electron and hole. Each method's edges are its own highest filled and lowest empty levels of the same cell with nothing added. They can be tail states, and they and the film's own traps can lie on the miscoordinated atoms that a fast quench leaves. U is the level at which a charge gains an electron less that at which it loses one. It is given only at sites where every carrier is on or beside the defect, and the spin on the Ag changes in both steps with no bond between anions made or broken, so its mean needn't be the difference of the mean levels. A carrier counts as spread if under about half of it lies in a sphere of 15 atoms' volume. So small a cell can't hold a shallow, hydrogen-like state. A state with no unpaired electron is spin-restricted. Some vertical levels' final states were also tried with two unpaired electrons, of parallel or opposed spins, and the lowest that is on or beside the defect counts. Each method has its own state of each charge, which is the lowest that it found before any correction, except that one with a spread carrier has to be 0.7 eV lower to count, and one with a carrier trapped elsewhere 0.5 eV. Charges that weren't tried can be lower, as the film itself can trap further carriers. A bond is any contact within 0.45 Å of the covalent radii's sum that no third atom bridges at over 80°. But two cations, or two anions, that have two N or O neighbours in common count as bonded only if they share a filled orbital near the gap. Formation energies have the Fermi level at the method's own valence edge, and exchange atoms with fcc Ag. They leave out what the glass itself gained, where undoing the defect shows a gain. If the Ag held all the change, its formal valence would be the charge. An atom's spin or share is that in its Voronoi cell. Where a state lists contacts between the film's cations, two that have an N or O neighbour in common appear only if they share a filled orbital near the gap. A real bond can be missing from that list.", "charges_tried": ["+3", "+2", "+1", "0", "−1"], "site": "3 of 6", "place_angstrom": [1.52, 6.08, 3.18], "the_host_cells_atoms_by_number_of_bonds_in_r2scan": {"Al": {"4": 52, "5": 2}, "N": {"3": 3, "4": 48, "5": 3}}, "structure_before_relaxing_made_from_the_r2scan_host": {"lattice_angstrom": [[10.705, 0.008, -0.05], [0.007, 10.596, -0.036], [-0.052, -0.034, 10.426]], "positions_angstrom": {"Al1": [0.18, 5.6, 6.19], "Al2": [9.74, 8.95, 0.03], "Al3": [0.81, 7.41, 4.49], "Al4": [8.64, 6.79, 5.51], "Al5": [7.85, 10.58, 8.71], "Al6": [9.98, 5.23, 3.28], "Al7": [3.62, 3.82, 0.92], "Al8": [7.0, 4.4, 2.62], "Al9": [1.84, 9.58, 0.05], "Al10": [10.07, 8.92, 7.12], "Al11": [5.59, 8.86, 8.34], "Al12": [6.46, 2.64, 7.84], "Al13": [5.96, 7.33, 3.9], "Al14": [3.19, 8.7, 2.7], "Al15": [0.47, 6.68, 9.17], "Al16": [4.3, 9.15, 5.43], "Al17": [2.91, 1.41, 4.51], "Al18": [7.41, 5.04, 7.98], "Al19": [2.12, 4.31, 3.84], "Al20": [-0.01, 2.29, 3.28], "Al21": [10.33, 1.39, 9.77], "Al22": [5.8, 7.03, 6.64], "Al23": [6.03, 1.78, 0.34], "Al24": [1.86, 9.56, 5.66], "Al25": [9.73, 3.55, 8.34], "Al26": [4.44, 5.4, 8.62], "Al27": [6.27, 4.8, 10.29], "Al28": [8.94, 8.24, 2.96], "Al29": [2.64, 1.92, 9.81], "Al30": [7.32, 9.58, 5.58], "Al31": [3.19, 8.3, 8.06], "Al32": [1.85, 4.06, 8.41], "Al33": [8.57, 0.94, 3.85], "Al34": [0.53, 4.23, 0.77], "Al35": [9.81, 0.95, 6.47], "Al36": [3.13, 6.24, 6.01], "Al37": [1.28, 0.94, 7.89], "Al38": [5.68, 10.45, 3.06], "Al39": [5.76, 1.91, 4.73], "Al40": [8.4, 3.54, 5.39], "Al41": [3.64, 7.24, 0.07], "Al42": [3.62, 3.23, 6.63], "Al43": [4.62, 9.96, 0.2], "Al44": [8.93, 6.2, 0.75], "Al45": [4.25, 5.97, 2.02], "Al46": [0.58, 10.03, 2.76], "Al47": [4.13, 0.78, 7.37], "Al48": [8.62, 3.26, 1.11], "Al49": [0.91, 7.22, 1.64], "Al50": [5.06, 4.71, 4.13], "Al51": [3.23, 1.11, 2.06], "Al52": [6.83, 8.67, 0.51], "Al53": [8.11, 7.39, 8.66], "Al54": [8.48, 0.32, 1.46], "N55": [9.85, 3.17, 10.23], "N56": [0.58, 10.27, 6.71], "N57": [6.72, 3.4, 0.99], "N58": [0.59, 3.99, 2.74], "N59": [9.0, 1.91, 2.27], "N60": [4.45, 5.41, 0.15], "N61": [7.79, 5.81, 9.69], "N62": [6.46, 10.6, 1.27], "N63": [7.19, 8.9, 9.14], "N64": [4.9, 6.19, 5.27], "N65": [6.61, 1.32, 9.07], "N66": [4.46, 1.24, 3.45], "N67": [10.4, 7.02, 3.04], "N68": [0.54, 9.0, 1.15], "N69": [2.75, 3.11, 5.08], "N70": [5.2, 2.13, 6.54], "N71": [2.11, 7.81, 9.44], "N72": [4.82, 8.82, 3.64], "N73": [5.82, 8.92, 6.45], "N74": [8.43, 8.01, 1.15], "N75": [1.66, 8.97, 3.89], "N76": [5.11, 8.23, 0.43], "N77": [7.69, 7.96, 4.39], "N78": [6.9, 0.4, 4.43], "N79": [9.37, 5.09, 5.05], "N80": [5.91, 5.89, 2.78], "N81": [3.18, 10.01, 1.32], "N82": [4.1, 2.0, 0.57], "N83": [2.02, 3.67, 10.25], "N84": [10.42, 1.91, 7.93], "N85": [4.74, 7.16, 8.19], "N86": [9.12, 0.07, 10.19], "N87": [3.3, 0.11, 5.81], "N88": [2.81, 7.11, 1.82], "N89": [0.28, 5.02, 7.99], "N90": [6.64, 3.56, 4.31], "N91": [1.51, 1.14, 3.07], "N92": [8.14, 3.51, 7.27], "N93": [2.87, 8.1, 6.28], "N94": [10.35, 7.49, 5.97], "N95": [7.57, 6.6, 7.03], "N96": [9.39, 10.05, 2.99], "N97": [3.17, 4.89, 7.42], "N98": [8.66, 4.9, 2.04], "N99": [3.66, 4.38, 2.74], "N100": [1.35, 0.59, 9.76], "N101": [5.85, 4.27, 8.54], "N102": [9.58, 2.03, 4.94], "N103": [4.12, 9.98, 8.68], "N104": [2.76, 2.12, 7.95], "N105": [9.89, 8.01, 8.79], "N106": [0.11, 6.04, 0.43], "N107": [8.57, 10.18, 6.89], "N108": [1.65, 5.79, 4.98], "Ag109": [1.52, 6.08, 3.18]}}, "gap_in_hse06_ev": 3.42, "gap_in_r2scan_ev": 2.65, "levels": [{"charges": "+3/+2", "above_valence_edge_in_hse06_ev": -0.41, "below_conduction_edge_in_hse06_ev": 3.83, "above_valence_edge_in_r2scan_ev": -0.78, "notes_on_hse06": ["Here it lies below the valence edge, so charge +3 is at best metastable."]}, {"charges": "+2/+1", "above_valence_edge_in_hse06_ev": -0.35, "below_conduction_edge_in_hse06_ev": 3.78, "above_valence_edge_in_r2scan_ev": -0.77, "notes_on_hse06": ["Here it lies below the valence edge, so charge +2 is at best metastable."]}, {"charges": "+1/0", "above_valence_edge_in_hse06_ev": 3.05, "below_conduction_edge_in_hse06_ev": 0.38, "above_valence_edge_in_r2scan_ev": 2.34, "notes_on_hse06": ["Here a carrier lies mainly on the film's atoms beyond the defect's first neighbours at charge 0, in a trap that the film has anyway or that the defect made."]}, {"charges": "0/−1", "above_valence_edge_in_hse06_ev": 2.81, "below_conduction_edge_in_hse06_ev": 0.61, "above_valence_edge_in_r2scan_ev": 2.29, "notes_on_hse06": ["Here a carrier lies mainly on the film's atoms beyond the defect's first neighbours at charge 0 and −1, in a trap that the film has anyway or that the defect made."]}, {"charges": "+1/−1", "above_valence_edge_in_hse06_ev": 2.93, "below_conduction_edge_in_hse06_ev": 0.5, "above_valence_edge_in_r2scan_ev": 2.31, "notes_on_hse06": ["Here a carrier lies mainly on the film's atoms beyond the defect's first neighbours at charge −1, in a trap that the film has anyway or that the defect made."]}], "vertical_levels": [{"from_charge": "+3", "to_charge": "+2", "above_valence_edge_in_hse06_ev": 0.65, "below_conduction_edge_in_hse06_ev": 2.78}, {"from_charge": "+2", "to_charge": "+1", "above_valence_edge_in_hse06_ev": 0.33, "below_conduction_edge_in_hse06_ev": 3.1}, {"from_charge": "+1", "to_charge": "+2", "above_valence_edge_in_hse06_ev": -0.92, "below_conduction_edge_in_hse06_ev": 4.34, "notes_on_hse06": ["Here it lies within the valence band."]}], "u_by_charge_in_hse06_ev": {"+2": 0.05}, "states_in_hse06": [{"charge": "+3", "unpaired_electrons": 0, "carriers": "on or beside the defect", "formation_energy_in_r2scan_ev": 4.19, "correction_included_in_hse06_ev": 2.45, "bonds_of_the_added_Ag": "N at 1.99, N at 2.00, N at 2.09, N at 2.51 Å", "other_minima": [{"uncorrected_energy_over_this_in_hse06_ev": 0.08, "unpaired_electrons": 0, "carriers": "some trapped elsewhere in the film"}, {"uncorrected_energy_over_this_in_hse06_ev": 0.09, "unpaired_electrons": 2, "carriers": "some trapped elsewhere in the film"}, {"uncorrected_energy_over_this_in_hse06_ev": 0.47, "unpaired_electrons": 0}], "unpaired_electrons_tried_in_either_method": [0, 2], "starts": {"HSE06": 4, "r²SCAN": 24}, "largest_force_ev_per_angstrom": 0.018, "relaxed_positions_of_atoms_that_moved_over_0.15_angstrom": {"Al7": [3.67, 3.98, 0.91], "Al11": [5.6, 8.89, 8.19], "Al14": [3.03, 8.8, 2.71], "Al27": [6.24, 4.35, 10.09], "Al41": [3.51, 7.13, 0.2], "Al42": [3.74, 3.23, 6.73], "Al45": [6.05, 6.57, 0.74], "Al49": [0.71, 7.26, 1.64], "Al50": [4.83, 4.34, 4.36], "Al52": [6.88, 8.95, 0.47], "N60": [4.61, 5.42, 0.04], "N61": [7.46, 5.87, 9.87], "N69": [3.22, 3.28, 4.96], "N72": [4.77, 8.7, 3.58], "N80": [6.16, 6.03, 2.54], "N88": [2.53, 7.2, 1.8], "N101": [5.79, 4.18, 8.34], "Ag109": [4.12, 6.43, 2.71]}}, {"charge": "+2", "unpaired_electrons": 1, "carriers": "on or beside the defect", "formation_energy_in_r2scan_ev": 3.41, "correction_included_in_hse06_ev": 1.34, "bonds_of_the_added_Ag": "N at 2.19, N at 2.33, N at 2.42, N at 2.42, N at 2.55 Å", "atoms_with_most_spin": [{"atom": "N75", "spin": 0.55, "from_the_added_atom_angstrom": 2.3, "bonds": "Al at 1.82, Al at 1.85, Al at 1.86, Ag at 2.33 Å"}, {"atom": "Ag109", "spin": 0.15}], "other_minima": [{"uncorrected_energy_over_this_in_hse06_ev": 0.06, "unpaired_electrons": 1}], "unpaired_electrons_tried_in_either_method": [1], "starts": {"HSE06": 2, "r²SCAN": 25}, "largest_force_ev_per_angstrom": 0.03, "relaxed_positions_of_atoms_that_moved_over_0.15_angstrom": {"Al3": [0.52, 7.4, 4.6], "Al14": [3.98, 8.69, 1.96], "Al16": [4.35, 9.24, 5.31], "Al38": [5.81, 10.54, 3.04], "Al41": [3.79, 7.23, -0.21], "Al43": [4.66, 10.21, -0.04], "Al50": [4.88, 4.56, 4.14], "N69": [3.17, 3.3, 4.95], "N72": [4.97, 8.87, 3.53], "N75": [1.28, 9.01, 4.1], "N76": [5.07, 8.38, 0.48], "N81": [3.24, 10.12, 1.15], "N88": [2.9, 7.18, 1.7], "N94": [10.23, 7.43, 6.08], "N99": [3.57, 4.38, 2.6], "Ag109": [2.93, 7.38, 3.88]}}, {"charge": "+1", "unpaired_electrons": 0, "carriers": "on or beside the defect", "lowest_of_the_charges_tried_at_fermi_levels": "below 2.93 eV", "formation_energy_in_r2scan_ev": 2.64, "correction_included_in_hse06_ev": 0.48, "bonds_of_the_added_Ag": "N at 2.19, N at 2.35, N at 2.39, Al at 2.53, N at 2.61, Al at 2.85 Å", "unpaired_electrons_tried_in_either_method": [0, 2], "starts": {"HSE06": 1, "r²SCAN": 16}, "largest_force_ev_per_angstrom": 0.043, "relaxed_positions_of_atoms_that_moved_over_0.15_angstrom": {"Al3": [0.55, 7.47, 4.58], "Al14": [3.93, 8.67, 1.99], "Al41": [3.76, 7.22, -0.18], "Al43": [4.65, 10.19, 0.0], "Al45": [4.28, 5.89, 1.89], "Al50": [4.87, 4.56, 4.15], "N69": [3.2, 3.3, 4.95], "N72": [4.95, 8.86, 3.54], "N75": [1.38, 8.99, 4.06], "N76": [5.06, 8.37, 0.51], "N81": [3.22, 10.12, 1.16], "N88": [2.9, 7.14, 1.6], "N94": [10.23, 7.44, 6.07], "N99": [3.58, 4.37, 2.59], "Ag109": [2.94, 7.2, 3.79]}}, {"charge": "0", "unpaired_electrons": 1, "carriers": "some trapped elsewhere in the film", "formation_energy_in_r2scan_ev": 4.98, "correction_included_in_hse06_ev": 0.03, "bonds_of_the_added_Ag": "N at 2.18, N at 2.33, N at 2.37, Al at 2.50, Al at 2.54, Al at 2.82 Å", "atoms_with_most_spin": [{"atom": "Al50", "spin": 0.33, "from_the_added_atom_angstrom": 3.4, "bonds": "N at 1.91, N at 2.00, N at 2.03, N at 2.22 Å"}, {"atom": "Al42", "spin": 0.17, "from_the_added_atom_angstrom": 4.8, "bonds": "N at 1.82, N at 1.93, N at 1.96, N at 2.06 Å"}, {"atom": "N69", "spin": 0.1, "from_the_added_atom_angstrom": 4.6, "bonds": "Al at 1.79, Al at 1.82, Al at 1.83 Å"}], "other_minima": [{"uncorrected_energy_over_this_in_hse06_ev": 0.53, "unpaired_electrons": 1, "carriers": "on or beside the defect"}, {"uncorrected_energy_over_this_in_hse06_ev": 0.58, "unpaired_electrons": 1, "carriers": "some spread over the cell"}], "unpaired_electrons_tried_in_either_method": [1], "starts": {"HSE06": 3, "r²SCAN": 16}, "largest_force_ev_per_angstrom": 0.008, "relaxed_positions_of_atoms_that_moved_over_0.15_angstrom": {"Al3": [0.55, 7.45, 4.58], "Al14": [3.95, 8.66, 1.99], "Al41": [3.79, 7.19, -0.15], "Al42": [3.57, 3.27, 6.42], "Al43": [4.63, 10.21, 0.02], "Al50": [5.06, 4.71, 4.28], "N69": [2.33, 2.95, 5.13], "N72": [4.96, 8.88, 3.55], "N75": [1.34, 9.0, 4.09], "N76": [5.07, 8.38, 0.52], "N81": [3.22, 10.1, 1.18], "N88": [2.91, 7.12, 1.62], "N94": [10.26, 7.42, 6.08], "Ag109": [2.92, 7.26, 3.79]}}, {"charge": "−1", "unpaired_electrons": 0, "carriers": "some trapped elsewhere in the film", "lowest_of_the_charges_tried_at_fermi_levels": "above 2.93 eV", "formation_energy_in_r2scan_ev": 7.27, "correction_included_in_hse06_ev": -0.07, "bonds_of_the_added_Ag": "N at 2.17, N at 2.31, N at 2.37, Al at 2.51, Al at 2.52, Al at 2.83 Å", "shortest_new_or_shortened_unbridged_contacts_between_the_films_cations": ["Al42–Al50 at 2.63 Å"], "trapped_pairs": [{"what": "a pair of electrons", "mainly_on": [{"atom": "Al50", "share": 0.27, "from_the_added_atom_angstrom": 3.5, "bonds": "N at 1.89, N at 2.00, N at 2.03, Al at 2.63 Å"}, {"atom": "Al42", "share": 0.16, "from_the_added_atom_angstrom": 4.6, "bonds": "N at 1.84, N at 1.96, N at 2.00, N at 2.35, Al at 2.63 Å"}, {"atom": "N69", "share": 0.12, "from_the_added_atom_angstrom": 4.6, "bonds": "Al at 1.79, Al at 1.84, Al at 1.84 Å"}]}], "other_minima": [{"uncorrected_energy_over_this_in_hse06_ev": 0.79, "unpaired_electrons": 0}], "unpaired_electrons_tried_in_either_method": [0], "starts": {"HSE06": 3, "r²SCAN": 15}, "largest_force_ev_per_angstrom": 0.031, "relaxed_positions_of_atoms_that_moved_over_0.15_angstrom": {"Al3": [0.55, 7.44, 4.56], "Al7": [3.58, 3.75, 0.71], "Al11": [5.58, 9.05, 8.29], "Al14": [3.96, 8.68, 1.99], "Al17": [2.77, 1.35, 4.47], "Al22": [5.83, 7.18, 6.75], "Al32": [1.88, 3.91, 8.25], "Al38": [5.73, 10.59, 3.06], "Al41": [3.83, 7.2, -0.14], "Al42": [3.66, 3.41, 6.19], "Al43": [4.56, 10.29, 0.02], "Al45": [4.15, 5.71, 2.0], "Al47": [4.0, 0.88, 7.25], "Al50": [5.2, 4.77, 4.56], "Al52": [6.83, 8.84, 0.52], "N64": [4.99, 6.48, 5.34], "N69": [2.23, 2.92, 5.13], "N72": [4.97, 8.9, 3.55], "N75": [1.34, 9.0, 4.08], "N76": [5.06, 8.45, 0.5], "N80": [5.75, 5.8, 2.89], "N82": [4.15, 1.89, 0.42], "N83": [1.99, 3.59, 10.12], "N85": [4.74, 7.23, 8.33], "N88": [2.93, 7.12, 1.62], "N90": [6.79, 3.58, 4.36], "N99": [3.32, 4.19, 2.43], "Ag109": [2.93, 7.27, 3.79]}}]}